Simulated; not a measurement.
{"material": "amorphous Fe₇₃Si₁₄Zr₁₃", "nominal_atomic_percent": {"Fe": 73.0, "Si": 14.0, "Zr": 13.0}, "how_its_cells_were_made": "The learned potential PET-OMat-S 1.0 cooled 4 melts of about 100 atoms (starting temperature 1800 to 2100 K) at 20 to 23 K/ps, with its pressure corrected to DFT's, to 45% of their starting temperature, and then to 300 K in a few ps. VASP, in r²SCAN at one k-point, with collinear spin from a ferromagnetic start, then relaxed each glass's atoms and volume at 0 K. So fast a quench leaves more disorder than a real glass has, and the composition may really crystallise or unmix.", "cell": "Number 2 of 4. One cell's values scatter about the glass's.", "atoms_in_the_cell": {"Fe": 73, "Si": 14, "Zr": 13}, "structure": {"method": "A learned potential's quench, relaxed in r²SCAN by VASP.", "cubic_cell_side_angstrom": 10.983, "positions_angstrom": {"Fe": [[7.7, 4.18, 3.66], [4.97, 10.35, 9.73], [10.63, 5.89, 8.83], [4.13, 10.67, 1.16], [1.61, 2.07, 3.79], [9.56, 1.29, 9.04], [7.6, 1.95, 7.89], [3.53, 4.03, 3.45], [3.58, 6.04, 5.07], [2.32, 8.6, 4.47], [10.58, 2.47, 10.73], [3.55, 8.36, 9.14], [10.02, 3.2, 4.49], [0.42, 9.46, 6.02], [2.58, 6.61, 0.34], [9.98, 1.09, 2.98], [0.94, 10.58, 3.7], [4.63, 6.17, 9.52], [2.73, 7.9, 6.71], [6.65, 10.73, 7.42], [3.81, 1.58, 10.24], [7.22, 9.57, 5.01], [8.66, 8.09, 3.35], [4.36, 4.96, 7.24], [9.52, 10.13, 4.46], [6.33, 8.79, 2.84], [2.12, 6.38, 8.93], [1.33, 9.41, 8.27], [0.9, 2.8, 6.16], [1.6, 3.87, 1.96], [9.05, 10.7, 6.86], [9.66, 2.44, 6.86], [9.83, 8.73, 8.11], [0.95, 6.7, 5.06], [0.74, 4.98, 10.76], [5.74, 0.4, 2.91], [4.82, 8.56, 5.11], [4.51, 9.62, 7.24], [4.01, 8.24, 2.94], [6.71, 10.68, 0.62], [7.99, 10.25, 9.36], [5.46, 4.02, 5.07], [5.9, 3.7, 9.61], [4.33, 1.84, 4.37], [9.37, 5.78, 0.12], [8.08, 6.07, 2.15], [5.65, 1.89, 0.75], [8.28, 4.29, 5.99], [3.19, 4.26, 9.19], [0.35, 0.63, 7.56], [9.21, 0.39, 0.69], [6.26, 8.28, 9.34], [8.5, 7.19, 9.36], [1.21, 1.02, 9.63], [2.4, 2.4, 7.96], [1.93, 8.86, 1.9], [7.09, 4.04, 1.04], [9.4, 8.1, 5.73], [2.46, 9.87, 10.62], [2.65, 6.22, 2.78], [7.42, 8.44, 7.27], [10.55, 4.87, 6.51], [8.03, 2.19, 10.75], [9.56, 5.73, 4.33], [3.35, 10.71, 3.39], [10.55, 10.31, 9.98], [6.67, 5.98, 8.22], [3.57, 1.93, 2.05], [0.44, 3.49, 8.63], [10.39, 9.59, 1.9], [1.88, 5.1, 6.92], [1.19, 4.54, 4.3], [7.75, 1.85, 2.19]], "Si": [[0.02, 8.44, 3.86], [5.02, 7.35, 7.3], [8.06, 10.5, 2.7], [1.96, 2.94, 10.76], [5.25, 10.93, 5.33], [10.69, 0.94, 5.27], [6.8, 6.03, 10.77], [6.31, 1.17, 9.58], [5.74, 3.01, 2.88], [8.83, 6.36, 7.22], [6.45, 3.89, 7.23], [0.52, 7.29, 7.25], [3.12, 3.38, 5.72], [3.02, 0.01, 8.56]], "Zr": [[7.57, 1.55, 4.99], [10.98, 6.48, 2.1], [6.92, 6.63, 5.23], [8.7, 4.17, 9.02], [1.24, 0.63, 1.28], [9.78, 3.66, 1.88], [5.51, 5.92, 2.81], [4.19, 4.32, 0.71], [2.49, 0.3, 5.86], [8.27, 8.45, 0.66], [4.83, 1.81, 7.37], [4.85, 8.13, 0.55], [0.43, 7.95, 10.46]]}}, "density": {"method": "The volume that VASP's r²SCAN gave after the learned potential's quench.", "known_error": "Against 31 measured amorphous metals it was 3% high on average, and its root-mean-square error in a change was 9%.", "g_per_cm3": 7.09}}